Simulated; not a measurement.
{"formula": "CaSc2O4", "space_group": "Cmcm", "property": "point defect", "of": {"defect": "Cl on O's site", "site": ["O", "4c", 0, 0.4505, 0.25]}, "method": {"name": "r²SCAN supercell at one k-point, searched from several starting structures in PBEsol, corrected for its size, and set against HSE06's band edges", "program": "VASP 6.6.1, with our DFT code for the band edges and the permittivity, and pydefect 0.10.1 for the correction"}, "notes": ["Charges from +1 to −1 were calculated, in a supercell of 98 atoms whose images lie 10.3 Å apart. There, at one mean-value k-point, away from Γ, VASP relaxed twelve defect structures with PBEsol, and then, with r²SCAN, the best at each charge that the defect held. A relaxation stops, often at its first step in the second functional, once it is predicted to gain under 4 meV more in the first or 8 meV in the second, and that gain is counted. One that runs out of steps may have up to 50 meV left. The size correction (after Kumagai and Oba) uses a static permittivity of 18 to 23 by axis. Of three sites it is on the one that is lowest at a charge of +1, by 0.18 and 0.40 eV in PBEsol. Its other charges were started only there, and on another site its levels may differ.", "The remaining notes are on the crystal's structure and ground state.", "The gap in r²SCAN is typically 20 to 30% too narrow, by our tests."], "caution": "Some of these results are doubtful; see the notes after them.", "values": {"host_band_gap_eV": 4.49, "stable_charges": [1, 0], "further_charges_may_be_stable": true, "transition_levels": [{"charges": "+1/0", "above_valence_band_eV": null, "below_conduction_band_eV": null}], "formation_energy_with_fermi_level_at_valence_band_top_eV": {"+1": -2.08, "0": null}, "formation_energy_with_fermi_level_in_mid_gap_eV": 0.17, "growth_for_these_energies": {"favours_the_defect": "most", "chemical_potentials_from_elements_at_0_K_eV": {"Cl": -4.14, "O": -6.43}, "in_equilibrium_with": ["elemental Sc", "solid Sc₂O₃ from the Materials Project", "solid Ca₄OCl₆ from the Materials Project"]}, "unpaired_electrons": {"+1": 0, "0": 1}}, "structure": {"cell": {"a": 3.111, "b": 10.277, "c": 10.363}, "sites": [["Ca", "4c", 0, 0.1121, 0.25], ["Sc", "8f", 0, 0.3663, 0.0724], ["O", "4a", 0, 0, 0], ["O", "4c", 0, 0.4505, 0.25], ["O", "8f", 0, 0.2657, 0.61]], "relaxed_in": "r²SCAN", "starting_structure": "a calculated one from the Alexandria database"}, "ground_state": {"method": "r²SCAN", "program": "our DFT code", "energy_above_hull_meV_per_atom": 16, "magnetic_order": "none"}, "notes_on_the_results": {"notes": ["Aligned by the mean electrostatic potential, HSE06's valence-band top lies 0.70 eV below r²SCAN's, and its conduction-band bottom 0.46 eV above r²SCAN's, whose gap is 3.32 eV with the supercell's settings. Unless it is said below, a deep level stays put while those edges move, so its depth changes by that edge's shift.", "It isn't known whether the defect can turn negative.", "At a charge of +1, it has 2 Sc at 2.39 Å and 2 Ca at 2.56 Å, where O had 2 Sc at 2.03 Å and 2 Ca at 2.28 Å. At a charge of 0 the defect has the localised electron. It is shared by two Sc, which close from 3.09 to 2.95 Å and hold 24% and 20% of its orbital.", "At a charge of −1 the extra electrons spread widely from each of the search's usual starting structures that settled in PBEsol, whose conduction band lies too low. So four distorted starting structures were relaxed again at a k-point where that band lies 0.37 eV higher. None gave a settled structure with those electrons localised in the gap. A DX centre isn't ruled out.", "These further numbers aren't settled. The distortion that traps the electron costs 0.88 eV, so that its light would peak at 3.57 eV.", "At a charge of 0 the electron is loosely trapped. In our tests such ones came out up to 1.1 eV deeper than in HSE06, so that charge's energy and levels aren't settled.", "These numbers aren't settled, and are only for information. With the Fermi level at the valence-band top, the formation energy came out at 2.37 eV at a charge of 0. A localised carrier's energy is from an orbital of the distorted cell without it, and moves with its band edge from r²SCAN to HSE06. Counted from the valence-band top, the runs put the level (+1/0) at 4.45 eV.", "Cl₂ and O₂ are taken as no richer than at 1000 K and 1 bar, and all else is at 0 K. With the Fermi level less than 2.08 eV above the valence-band top its energy is below zero, so it would form until it had pushed the Fermi level back. The supercell's shape and volume were held, and the strain around this Cl reaches its images, so the formation energies may be too high or too low.", "Only the nearest neighbours are listed, so longer bonds may be left out. HSE06 often makes so wide a gap too narrow, by a few tenths of an eV or, in the widest, by over 2 eV, so levels may lie further from one edge or both than is given, and one just inside the true gap may be missed. The edges' error also passes into the formation energies of charged states, and of those with a shallow or localised carrier.", "The remaining notes are on the crystal's structure and ground state.", "The crystal lies 16 meV per atom above another structure of this formula, a measured one (COD 1528585) in space group Pnma."], "on_the_method": {"known_error": "Twenty donors' levels were 0.15 eV from measured ones on average, but the seven deeper than 0.1 eV were 0.4 off and the worst 1.4; formation energies were 0.5 eV off for Schottky and Frenkel pairs, nearly all in halides, and a like calculation of neutral oxygen vacancies was 0.8 eV off."}}, "run_times": {"this_property": ["Our DFT code, r²SCAN single point (14 atoms, 80 k-points): 13 s on 4 vCPUs (AMD EPYC).", "Our DFT code, HSE06 single point (14 atoms, 48 k-points): 42 s on 16 vCPUs (AMD EPYC).", "Our DFT code, r²SCAN single point with band energies (14 atoms, 108 k-points, bands at 4 k-points): 12 s on 4 vCPUs (AMD EPYC).", "Our DFT code, r²SCAN DFPT Γ-point phonons, permittivity and Born charges with their ground state (14 atoms, 80 k-points, further k-points of its own for the field's response): 26 s on 16 vCPUs (AMD EPYC).", "pydefect, finite-size charge corrections, 14 runs: 2 to 4 s each on 4 vCPUs (AMD EPYC), summing to 37 s.", "Its runs, timed or not, include those on the perfect crystal, and any on an element, but not those behind its hull of competing phases."]}}